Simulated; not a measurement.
{"formula": "Zr5AgIn3", "space_group": "P6_3/mcm", "property": "optical response and colour of a metal", "method": {"name": "r²SCAN", "program": "dft", "known_error": "In our tests on 21 metals, its reflectance near 633 nm missed the measured one by 4 percentage points in the median, but by 19 to 28 in copper, TiN and AuAl₂, and in an earlier test by 38 in VN."}, "notes": ["The spectrum is that of independent particles, without local fields or spin–orbit coupling. The free electrons' damping isn't calculated, but taken as 0.1 eV. The transitions between bands are smeared by 0.1 eV, and their lifetimes, which would smooth peaks and dips, are left out.", "A reflectance is a flat surface's at normal incidence, and the colour is that of its mirror reflection in daylight. They and ε are means over polarisations. The film is free-standing and has that mean ε, and the sunlight is AM1.5G. The sphere is far smaller than the wavelength, and a value for a range is a mean over photon energy.", "The lowest plasmon is taken as the first energy at which ε₁ rises through zero with an ε₂ under 2, or under 5 if that zero is sharp. The strongest peak of energy loss can lie far higher. Over 8 eV ε₁ often grazes zero, so the plasmon can be many eV wide, and another zero could have counted. Its energy hasn't been tested against measurement."], "structure": {"cell": {"a": 8.759, "c": 5.948}, "sites": [["Zr", "4d", "1/3", "2/3", 0], ["Zr", "6g", 0.2986, 0, 0.25], ["Ag", "2b", 0, 0, 0], ["In", "6g", 0.6355, 0, 0.25]], "relaxed_in": "r²SCAN", "starting_structure": "a calculated one from the Materials Project"}, "values": {"unscreened_plasma_energy_of_free_electrons_eV": 2.84, "least_unscreened_plasma_energy_over_polarisations_eV": 2.1, "polarisation_of_plasmon_and_onset": "along c", "lowest_plasmon_eV": 14.71, "interband_onset_eV": null, "reflectance_percent": {"450 nm": 43, "550 nm": 45, "633 nm": 53, "650 nm": 54}, "permittivity_at_633_nm": {"ε1": -2.1, "ε2": 16}, "interband_ε2": {"0.5 eV": 50, "0.75 eV": 40, "1 eV": 35, "1.25 eV": 26, "1.5 eV": 22, "2 eV": 15, "3 eV": 13, "5 eV": 8.6}, "plasmonic_quality_−ε1/ε2_at_633_nm": 0.13, "colour_CIELAB": {"L*": 74, "a*": 5, "b*": 3, "C*": 6}, "sunlight_absorbed_by_an_opaque_piece_percent": 46, "daylight_through_a_10_nm_film_percent": 32, "width_of_hyperbolic_range_eV": 0.0, "absorption_of_a_small_sphere_in_water_um2_per_um3": {"400 to 700 nm": 17, "700 to 1350 nm": 5.8}, "mean_interband_ε2_from_800_to_2500_nm": 33}, "ground_state": {"method": "r²SCAN", "program": "dft", "energy_above_hull_meV_per_atom": 30, "magnetic_order": "none"}, "notes_on_the_results": {"notes": ["The free electrons' plasma energy is 2.84 eV (2.1 across c and 3.9 along c). The plasmon is given for light polarised along c, where the crystal conducts best. That polarisation's ε₁ first rises through zero at 2.16 eV, but with an ε₂ of 11 that is too damped to count as a plasmon. The lowest zero that is sharp, or has little loss, is the plasmon at 14.71 eV.", "Up to 8 eV, the mean ε₂ of the transitions between bands has a local peak of 10 at 6.1 eV. For light polarised along c, the ε₂ of the transitions between bands is already over 1 at 0.3 eV, the lowest energy that is looked at, so no onset is given. A clear window, in which it stays under 1 just above the plasmon, is looked for only where the plasmon lies under 5 eV.", "The absorption of a small sphere of it in water has no strong, clear peak between 0.5 and 5 eV, but rises to 53 μm² per μm³ by 5 eV. The sphere's plasmon needs ε₁ near −3.5 and a small ε₂.", "From 1.17 eV to 1.84 eV, ε₁ is negative for one polarisation and positive for another, and that is the widest of several such stretches. But to count as hyperbolic it has to be larger in size than ε₂ in both, and no such range is 0.05 eV wide. Within that stretch it comes nearest at 1.32 eV, where ε is 1.6 + 26i across c and −3.9 + 24i along c."]}, "run_times": {"this_property": ["r²SCAN single point with independent-particle optics (18 atoms, 200 k-points, 162 empty bands): 49 min on 4 vCPUs (AMD EPYC)."]}}